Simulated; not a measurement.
{"formula": "Ag2WO4", "space_group": "Pnnm", "property": "relaxed structure and ground state", "method": {"name": "vdW-DF3-opt2", "program": "VASP 6.6.1", "in_general": "The crystal is relaxed with density functional theory in VASP, a plane-wave PAW code, using vdW-DF3-opt2, a nonlocal van der Waals functional, with spin. DFT starts from a learned potential's guess (PET-MAD or PET-OMat) where that lies near the starting structure, and from the starting structure too where the guess goes far. A few collinear magnetic orders are tried wherever a moment survives, and the relaxation keeps the starting symmetry unless such an order lowers it. All this is at 0 K, for perfectly ordered crystals, without zero-point energy, spin–orbit coupling or a Hubbard U. VASP gives the energies, forces and stresses, and our own optimiser moves the atoms and the cell, with the stress corrected for the finite cutoff."}, "values": {"volume_Å3_per_atom": 13.55, "density_g_per_cm3": 8.12, "formation_energy_eV_per_atom": -1.365, "band_gap_eV": 1.63, "least_direct_gap_eV": 1.68, "magnetic_order": "none"}, "structure": {"cell": {"a": 5.769, "b": 11.098, "c": 11.849}, "sites": [["Ag", "2a", 0, 0, 0], ["Ag", "2c", 0, 0.5, 0], ["Ag", "4e", 0, 0, 0.369], ["Ag", "8h", 0.0371, 0.2367, 0.1799], ["W", "4f", 0, 0.5, 0.349], ["W", "4g", 0.4393, 0.7541, 0], ["O", "4g", 0.1615, 0.6726, 0], ["O", "4g", 0.3593, 0.0925, 0], ["O", "8h", 0.1017, 0.81, 0.3817], ["O", "8h", 0.1889, 0.5805, 0.2555], ["O", "8h", 0.2153, 0.3745, 0.386]], "relaxed_in": "vdW-DF3-opt2", "starting_structure": "a calculated one from the Materials Project", "before_relaxation": {"space_group": "Pnn2", "cell": {"a": 5.95, "b": 11.164, "c": 12.305}, "sites": [["Ag", "2a", 0, 0, 0], ["Ag", "2a", 0, 0, 0.3267], ["Ag", "2a", 0, 0, 0.6621], ["Ag", "2b", 0, 0.5, 0.3111], ["Ag", "4c", 0.0132, 0.2458, 0.1433], ["Ag", "4c", 0.0204, 0.2378, 0.4981], ["W", "2b", 0, 0.5, 0.6748], ["W", "2b", 0, 0.5, 0.964], ["W", "4c", 0.0359, 0.2494, 0.8216], ["O", "4c", 0.1276, 0.8109, 0.9366], ["O", "4c", 0.1354, 0.8114, 0.7086], ["O", "4c", 0.1497, 0.5872, 0.8205], ["O", "4c", 0.1858, 0.5795, 0.5821], ["O", "4c", 0.1921, 0.5751, 0.0567], ["O", "4c", 0.1985, 0.3666, 0.709], ["O", "4c", 0.2005, 0.3657, 0.9319], ["O", "4c", 0.2111, 0.6539, 0.3179]]}}, "notes_on_the_results": {"notes": ["Relaxed Ag₂WO₄: space group Pnnm, 56 atoms in the primitive cell, 13.55 Å³ per atom, 8.12 g/cm³", "The crystal began in space group Pnn2 with 56 atoms in the primitive cell, and ended within 0.03 Å of this higher symmetry.", "Neighbours: Ag1 has 6 O (2 at 2.31 and 4 at 2.54 Å). Ag2 has 2 O at 2.13 Å (180° apart). Ag3 has 4 O (2 at 2.19 and 2 at 2.49 Å, the nearest two 172° apart) and 1 Ag at 3.10 Å [AgO₄, with angles of 84, 101, 107 and 172°]. Ag4 has 6 O at 2.35 to 2.62 Å [1 more O at 3.06 Å]. W1 has 6 O (2 at 1.79, 2 at 1.92 and 2 at 2.22 Å) [WO₆ octahedron, uneven bonds, angles 72 to 104°]. W2 has 6 O (3 at 1.83 to 1.84 and 3 at 2.06 to 2.10 Å) [WO₆ octahedron, uneven bonds, angles 73 to 105°]. O1 has 1 W at 1.84 Å and 3 Ag (1 at 2.13 and 2 at 2.62 Å). O2 has 3 W (1 at 2.06 and 2 at 2.22 Å) and 1 Ag at 2.31 Å. O3 has 1 W at 1.83 Å and 3 Ag (1 at 2.19, 1 at 2.35 and 1 at 2.57 Å). O4 has 1 W at 1.79 Å and 3 Ag (1 at 2.47, 1 at 2.49 and 1 at 2.57 Å). O5 has 2 W at 1.92 and 2.10 Å (110° apart) and 2 Ag at 2.36 and 2.54 Å. The shortest Ag–W distance is 3.24 Å and W–W 3.28 Å.", "DFT ends in this structure from the starting structure. From a learned potential's guess it ends instead in another form, with space group Pnnm and 13.40 Å³ per atom, which is 14 meV per atom lower.", "Written out, that form is {\"group\": \"Pnnm\", \"cell\": {\"a\": 6.229, \"b\": 10.069, \"c\": 11.967}, \"sites\": [[\"Ag\", \"2a\", 0, 0, 0], [\"Ag\", \"2c\", 0, 0.5, 0], [\"Ag\", \"4e\", 0, 0, 0.2719], [\"Ag\", \"8h\", -0.0169, 0.2466, 0.1412], [\"W\", \"4f\", 0, 0.5, 0.3549], [\"W\", \"4g\", 0.5189, 0.7223, 0], [\"O\", \"4g\", 0.306, 0.6018, 0], [\"O\", \"4g\", 0.3387, 0.0825, 0], [\"O\", \"8h\", 0.191, 0.8253, 0.3845], [\"O\", \"8h\", 0.1875, 0.5751, 0.2601], [\"O\", \"8h\", 0.1596, 0.3417, 0.388]]}", "Neighbours in that form: Ag1 has 6 O (2 at 2.27 and 4 at 2.97 Å, the nearest two 180° apart) and 4 Ag at 3.01 Å [4 more O at 3.55 Å]. Ag2 has 6 O (2 at 2.16 and 4 at 2.95 Å, the nearest two 180° apart) and 4 Ag at 3.06 Å [4 more O at 3.41 Å]. Ag3 has 4 O (2 at 2.12 and 2 at 2.52 Å, the nearest two 159° apart) and 2 Ag at 2.94 Å [AgO₄, with angles of 85, 106, 115 and 159°]. Ag4 has 5 O (2 at 2.20 to 2.23, 1 at 2.52 and 2 at 2.90 to 2.93 Å, the nearest two 163° apart) and 3 Ag (1 at 2.94, 1 at 3.01 and 1 at 3.06 Å) [2 more O at 3.19 to 3.24 Å]. W1 has 6 O (2 at 1.80, 2 at 1.92 and 2 at 2.17 Å) [WO₆ octahedron, uneven bonds, angles 74 to 102°]. W2 has 6 O (3 at 1.80 to 1.81 and 3 at 2.12 to 2.16 Å) [WO₆ octahedron, uneven bonds, angles 72 to 105°]. O1 has 1 W at 1.80 Å and 3 Ag (1 at 2.16 and 2 at 2.90 Å). O2 has 3 W (1 at 2.16 and 2 at 2.17 Å) and 1 Ag at 2.27 Å. O3 and O4 have 1 W at 1.80 to 1.81 Å and 3 Ag (1 at 2.12 to 2.20, 1 at 2.52 and 1 at 2.93 to 2.95 Å). O5 has 2 W at 1.92 and 2.12 Å and 2 Ag at 2.23 and 2.97 Å. The shortest W–W distance is 3.29 Å and Ag–W 3.46 Å.", "What follows is of the first structure, and not of that form.", "Formation energy: −1.365 eV per atom, from fcc Ag (space group Fm-3m), bcc W (space group Im-3m) and O₂ molecules.", "Magnetism: no moments survive from a start with parallel spins.", "Band gap (vdW-DF3-opt2): 1.63 eV, indirect, from a point near k = (0.2, 0, 0.33) to a point near k = (0, 0.44, 0). The least direct gap is 1.68 eV, at a point near k = (0, 0.33, 0). Here k is in the reciprocal axes of the conventional cell."]}, "run_times": {"this_calculation": ["The learned potential PET-MAD, first guess at the structure, which DFT may not use (56 atoms): 23 s on 4 vCPUs (Intel Xeon).", "VASP, vdW-DF3-opt2 single point, 5 runs (56 atoms, light settings): from 7.6 min (8 k-points) to 17 min (12 k-points, spin-polarised) on 32 vCPUs, summing to 60 min.", "The learned potential PET-OMat, finite-difference Hessian to precondition DFT's relaxation, 5 runs (56 atoms): 17 to 27 s each on 4 vCPUs, summing to 1.9 min.", "VASP, vdW-DF3-opt2 relaxation, 5 runs (56 atoms): from 29 min (8 k-points, 3 steps) to 69 min (45 k-points, 5 steps) on 32 vCPUs, summing to 4.6 h.", "VASP, vdW-DF3-opt2 single point with band energies (56 atoms, 12 k-points, bands at 85 k-points): 97 min on 32 vCPUs (AMD EPYC).", "Together these used 232 vCPU-hours."]}}